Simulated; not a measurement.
{"formula": "Sr2Pd2Ge", "space_group": "C2/c", "property": "electric field gradients and quadrupole couplings", "method": {"name": "r²SCAN", "program": "our DFT code", "known_error": "In our tests on 74 crystals, 83 quadrupole couplings of various elements lay typically 10% from the measured ones, and within 25% four times in five, though small ones can be far off."}, "notes": ["The gradients are for atoms at rest. Vzz is the tensor's principal value of largest size. A coupling is the size of eQVzz/h, for the isotope's tabulated quadrupole moment Q (Stone, IAEA, INDC(NDS)-0833, 2021).", "The gradient at Pd is what is left of large parts that cancel. In our repeats of gradients over 0.3 × 10²¹ V/m² that passed our other checks, our DFT code's and VASP's sizes differed by over a quarter at 3 of 36 sites of Pd and 12 of 55 of Pt."], "caution": "Some of these results are doubtful; see the notes after them.", "values": {"sites": {"Sr": {"Vzz_1e21_V_per_m2": 6.83, "asymmetry": 0.9, "isotope": "87Sr", "quadrupole_coupling_size_MHz": 50.4, "highest_NQR_line_MHz": 7.82}, "Pd": {"Vzz_1e21_V_per_m2": 14.1, "asymmetry": 0.37, "isotope": "105Pd", "quadrupole_coupling_size_MHz": 226, "highest_NQR_line_MHz": 66.0}, "Ge": {"Vzz_1e21_V_per_m2": -1.86, "asymmetry": 0.81, "Vzz_axis": "towards a neighbouring Pd", "isotope": "73Ge", "quadrupole_coupling_size_MHz": 8.82, "highest_NQR_line_MHz": 1.39}}}, "structure": {"cell": {"a": 9.998, "b": 5.892, "c": 8.265, "beta": 102.19}, "sites": [["Sr", "8f", 0.152, 0.1302, 0.1517], ["Pd", "8f", 0.123, 0.3724, 0.5014], ["Ge", "4e", 0, 0.613, 0.25]], "relaxed_in": "r²SCAN", "starting_structure": "a calculated one from the Alexandria database"}, "ground_state": {"method": "r²SCAN", "program": "our DFT code", "energy_above_hull_meV_per_atom": 45, "magnetic_order": "none"}, "notes_on_the_results": {"notes": ["By Löwdin's projections, Ge's p orbital along the axis of Vzz holds 1.00 electrons, and the two across it 1.01 each on average. These counts move charge from anions to cations, so they compare only between sites with like neighbours, and to about 0.03 electron. In our tests an imbalance of under 0.2 electron followed the gradient poorly.", "At Sr and Pd, a coarser mesh of k-points may change the gradient by up to a quarter, or by 0.04 × 10²¹ V/m² where it is small.", "Where the asymmetry is near 1, Vzz's sign and axis say little.", "The remaining notes are on the crystal's structure and ground state.", "The crystal lies 45 meV per atom above another structure of this formula, one built by analogy with a form of Ca₂Pd₂Ge, in space group Fdd2."]}, "run_times": {"this_property": ["Our DFT code, r²SCAN single point with electric field gradients, 2 runs (10 atoms): 24 s (810 k-points) and 39 s (1,680 k-points) on 16 vCPUs (AMD EPYC).", "Our DFT code, r²SCAN single point (10 atoms, 405 k-points): 23 s on 16 vCPUs (Intel Xeon).", "Together these used 23 vCPU-minutes."]}}